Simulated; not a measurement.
{"formula": "LaYCuAg", "space_group": "F-43m", "property": "Bader charges", "method": {"name": "r²SCAN, with Bader's analysis of the density", "program": "our DFT code", "known_error": "In our tests on over 100 crystals, our DFT code's and VASP's mean charges of an element differed by 0.01 e in the median, and by about 0.3 e at most, in perchlorates, where our DFT code's match a calculation with all the electrons."}, "notes": ["A Bader charge is not an oxidation state: in a salt it's usually smaller, and in an alloy it also counts how the atoms share the space.", "Our own script averages the atoms' charges, and gives any maximum of the density on a bond between two like atoms of a non-metal or metalloid to those atoms.", "Electrons between the atoms, as in an electride, count as an atom's unless the density has a maximum there."], "values": {"mean_charges_e": {"La": 1.28, "Y": 1.52, "Cu": -1.32, "Ag": -1.48}, "mean_basin_volumes_Å3": {"La": 23.6, "Y": 18.2, "Cu": 26.1, "Ag": 29.6}}, "structure": {"cell": {"a": 7.307}, "sites": [["La", "4a", 0, 0, 0], ["Y", "4b", 0.5, 0.5, 0.5], ["Cu", "4c", 0.25, 0.25, 0.25], ["Ag", "4d", 0.75, 0.75, 0.75]], "relaxed_in": "r²SCAN", "starting_structure": "a calculated one from the Alexandria database"}, "ground_state": {"method": "r²SCAN", "program": "our DFT code", "energy_above_hull_meV_per_atom": 67, "magnetic_order": "none"}, "run_times": {"this_property": ["Our DFT code, r²SCAN single point with Bader charges (4 atoms, 13×13×13 k-mesh): 21 s on 4 vCPUs (Intel Xeon)."]}}